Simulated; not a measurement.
{"formula": "Tl3LaPu2S6", "space_group": "C2/m", "property": "magnetic ground state among collinear orders", "method": {"name": "r²SCAN+rVV10", "program": "dft", "known_error": "On compounds of Ce, Yb and the actinides in our tests, it told rightly whether a magnet has a net moment or is an antiferromagnet in 29 of 41, and gave moments to 30 of 43 that have no magnetic order. Its competing phases and elements may have used any of our builds. Put on one zero, their energies agreed within 0.13 meV per atom in nine of ten, but about one magnetic run in fifty ended in another state."}, "notes": ["The moments are spins alone, and a site's is that within a sphere whose radius is about 0.4 of its atom's shortest bond.", "A label such as S1 counts that element's sites, in the structure's order.", "A partly filled 5f shell has several states in r²SCAN, and a calculation can end in one that is up to 0.1 eV per atom above the lowest, with another gap and another ranking of the magnetic orders.", "The moments on plutonium are the spins alone, without the orbital moment, which opposes the spin and is usually as large or larger. The real moments on plutonium, and their order, may be quite different, or they may vanish. With five 5f electrons plutonium's real moment is about 1 μB at most, and with six it is zero, so a larger spin here doesn't mean a larger real moment.", "r²SCAN puts the filled 5f levels of plutonium too high and the empty ones too low, so the real gap may be much wider than r²SCAN's. The ground state leaves out spin–orbit coupling, which may narrow or close its gap."], "caution": "Some of these results are doubtful; see the notes after them.", "structure": {"cell": {"a": 7.212, "b": 12.459, "c": 7.739, "beta": 108.01}, "sites": [["Tl", "2a", 0, 0, 0], ["Tl", "4g", 0, 0.3343, 0], ["La", "2d", 0, 0.5, 0.5], ["Pu", "4h", 0, 0.1667, 0.5], ["S", "4i", 0.2255, 0, 0.702], ["S", "8j", 0.2394, 0.3289, 0.705]], "relaxed_in": "r²SCAN+rVV10", "starting_structure": "a calculated one from the Alexandria database"}, "values": {"magnetic_order": "antiferromagnetic", "kind_of_order_is_decided_in_this_method": true, "net_moment_μB_per_formula_unit": 0.0, "site_moments_μB": {"Pu": [4.71, -4.71], "S1": [0.05, -0.05]}, "list_of_orders": [{"order": "the ground state's order (spins opposed in none of the Pu–Pu pairs at 4.15 Å, all at 4.16 Å and half at 7.74 Å)", "energy_meV_per_magnetic_atom": -2.6}, {"order": "spins opposed in none of the Pu–Pu pairs at 4.15 Å, none at 4.16 Å and all at 7.74 Å", "energy_meV_per_magnetic_atom": -0.9}, {"order": "spins opposed in none of the Pu–Pu pairs at 4.15 Å, half at 4.16 Å and all at 7.74 Å", "energy_meV_per_magnetic_atom": -0.8}, {"order": "spins opposed in none of the Pu–Pu pairs at 4.15 Å, half at 4.16 Å and none at 7.74 Å", "energy_meV_per_magnetic_atom": -0.3}, {"order": "parallel spins", "energy_meV_per_magnetic_atom": 0}, {"order": "spins opposed in all of the Pu–Pu pairs at 4.15 Å, none at 4.16 Å and all at 7.74 Å", "energy_meV_per_magnetic_atom": 1.7}]}, "ground_state": {"method": "r²SCAN+rVV10", "program": "dft", "energy_above_hull_meV_per_atom": 4}, "notes_on_the_results": {"notes": ["By their coarse meshes of k-points, the list's energies can be several meV off.", "Spins are opposed in 2/3 of the Pu–Pu pairs at 4.16 Å.", "This is the lowest state found from 13 collinear starts. The list's distances and energies, per Pu, are from rougher runs with fewer k-points, on the structure relaxed from parallel spins. With the two compared states relaxed and with the full k-points, this state lies 3.2 meV per Pu below parallel spins. The list leaves out further states, from +2.5 up.", "A further run with spin–orbit coupling didn't finish."]}}